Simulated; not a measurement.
{"series": "Ions by the loss of SMe from Ge(SMe)X3, in the gas", "what_changes": "the ligand X", "about": "These values are gathered from the members' own records, and the series may have further members that aren't given here. A pair of members is compared in the methods that have both. The methods disagree on it if two put it in opposite orders, each by more than any stated margin, and it's otherwise too close to tell if one is within that margin. Signs are counted likewise. A percentage is null where the mean size is within the margin. Agreement between methods doesn't show that they're right.", "quantities": [{"quantity": "the threshold at 0 K of dissociative attachment, with the electron on what is lost, in eV", "methods_and_checks": ["A threshold is the least energy that an electron has to bring for the parts at rest, with no barrier or resonance calculated, and a negative one means that the step gives out energy. Single points in PySCF, in a triple-zeta basis with diffuse functions (quadruple zeta for CCSD(T)), on ωB97X-D3(BJ) structures, with a shared spin–orbit shift and, unless the value is vertical, zero-point energy. A member may never have been made. Each ion has the lowest form that any start reached. Other isomers weren't searched for, and may lie lower. Thresholds of attachment aren't checked against measurements."], "members": [{"member": "e⁻ + GeH3(SMe) → GeH3 + SMe⁻ (X = H)", "ωB97M-V": 1.32, "PBE0-D3(BJ)": 1.4, "r²SCAN-D4": 1.31, "B2GP-PLYP-D3(BJ)": 1.42, "CCSD(T)": 1.35}, {"member": "e⁻ + GeMe3(SMe) → GeMe3 + SMe⁻ (X = Me)", "ωB97M-V": 1.57, "PBE0-D3(BJ)": 1.63, "r²SCAN-D4": 1.54, "B2GP-PLYP-D3(BJ)": 1.67, "CCSD(T)": 1.63}, {"member": "e⁻ + GeCl3(SMe) → GeCl3 + SMe⁻ (X = Cl)", "ωB97M-V": 1.22, "PBE0-D3(BJ)": 1.28, "r²SCAN-D4": 1.18, "B2GP-PLYP-D3(BJ)": 1.35, "CCSD(T)": 1.33}], "agreement": {"margin": 0.05, "all methods": {"on_each_member's_sign": {"agree": 3, "disagree": 0}, "on_each_pair's_order": {"agree": 2, "disagree": 0, "too_close_to_tell": 1}}, "PBE0-D3(BJ) against ωB97M-V": {"on_each_member's_sign": {"agree": 3, "disagree": 0}, "on_each_pair's_order": {"agree": 3, "disagree": 0}, "mean_difference": 0.0667, "mean_absolute_difference_as_percent_of_the_mean_size": 4.9, "mean_absolute_difference_in_changes_between_members_as_percent_of_their_mean_size": 5.7}, "r²SCAN-D4 against ωB97M-V": {"on_each_member's_sign": {"agree": 3, "disagree": 0}, "on_each_pair's_order": {"agree": 3, "disagree": 0}, "mean_difference": -0.0267, "mean_absolute_difference_as_percent_of_the_mean_size": 1.9, "mean_absolute_difference_in_changes_between_members_as_percent_of_their_mean_size": 8.6}, "B2GP-PLYP-D3(BJ) against ωB97M-V": {"on_each_member's_sign": {"agree": 3, "disagree": 0}, "on_each_pair's_order": {"agree": 3, "disagree": 0}, "mean_difference": 0.11, "mean_absolute_difference_as_percent_of_the_mean_size": 8.0, "mean_absolute_difference_in_changes_between_members_as_percent_of_their_mean_size": 8.6}, "CCSD(T) against ωB97M-V": {"on_each_member's_sign": {"agree": 3, "disagree": 0}, "on_each_pair's_order": {"agree": 2, "disagree": 0, "too_close_to_tell": 1}, "mean_difference": 0.0667, "mean_absolute_difference_as_percent_of_the_mean_size": 4.9, "mean_absolute_difference_in_changes_between_members_as_percent_of_their_mean_size": 22.9}}}, {"quantity": "the threshold at 0 K of dissociative ionisation, in eV", "methods_and_checks": ["A threshold is the least energy that an electron has to bring for the parts at rest, with no barrier or resonance calculated, and a negative one means that the step gives out energy. Single points in PySCF, in a triple-zeta basis with diffuse functions (quadruple zeta for CCSD(T)), on ωB97X-D3(BJ) structures, with a shared spin–orbit shift and, unless the value is vertical, zero-point energy. A member may never have been made. Each ion has the lowest form that any start reached. Other isomers weren't searched for, and may lie lower. The check that follows covers only the members that are marked as within it. On 16 measured thresholds of dissociative ionisation (of halomethanes, three hydrides and three carbonyls), ωB97M-V is off by a mean of 0.25 eV (2.1%), which passes the limit of 3% that was set beforehand, as do its trends."], "members": [{"member": "e⁻ + GeH3(SMe) → GeH3⁺ + SMe + 2 e⁻ (X = H)", "ωB97M-V": 11.01, "PBE0-D3(BJ)": 11.1, "r²SCAN-D4": 11.16, "B2GP-PLYP-D3(BJ)": 11.04, "CCSD(T)": 11.13}, {"member": "e⁻ + GeMe3(SMe) → GeMe3⁺ + SMe + 2 e⁻ (X = Me)", "ωB97M-V": 9.6, "PBE0-D3(BJ)": 9.58, "r²SCAN-D4": 9.6, "B2GP-PLYP-D3(BJ)": 9.65, "CCSD(T)": 9.76}, {"member": "e⁻ + GeCl3(SMe) → GeCl3⁺ + SMe + 2 e⁻ (X = Cl)", "ωB97M-V": 11.51, "PBE0-D3(BJ)": 11.5, "r²SCAN-D4": 11.47, "B2GP-PLYP-D3(BJ)": 11.54, "CCSD(T)": 11.57}], "agreement": {"margin": 0.05, "all methods": {"on_each_member's_sign": {"agree": 3, "disagree": 0}, "on_each_pair's_order": {"agree": 3, "disagree": 0}}, "PBE0-D3(BJ) against ωB97M-V": {"on_each_member's_sign": {"agree": 3, "disagree": 0}, "on_each_pair's_order": {"agree": 3, "disagree": 0}, "mean_difference": 0.02, "mean_absolute_difference_as_percent_of_the_mean_size": 0.4, "mean_absolute_difference_in_changes_between_members_as_percent_of_their_mean_size": 5.8}, "r²SCAN-D4 against ωB97M-V": {"on_each_member's_sign": {"agree": 3, "disagree": 0}, "on_each_pair's_order": {"agree": 3, "disagree": 0}, "mean_difference": 0.0367, "mean_absolute_difference_as_percent_of_the_mean_size": 0.6, "mean_absolute_difference_in_changes_between_members_as_percent_of_their_mean_size": 9.9}, "B2GP-PLYP-D3(BJ) against ωB97M-V": {"on_each_member's_sign": {"agree": 3, "disagree": 0}, "on_each_pair's_order": {"agree": 3, "disagree": 0}, "mean_difference": 0.0367, "mean_absolute_difference_as_percent_of_the_mean_size": 0.3, "mean_absolute_difference_in_changes_between_members_as_percent_of_their_mean_size": 1.0}, "CCSD(T) against ωB97M-V": {"on_each_member's_sign": {"agree": 3, "disagree": 0}, "on_each_pair's_order": {"agree": 3, "disagree": 0}, "mean_difference": 0.113, "mean_absolute_difference_as_percent_of_the_mean_size": 1.1, "mean_absolute_difference_in_changes_between_members_as_percent_of_their_mean_size": 5.2}}}, {"quantity": "the threshold at 0 K of dissociative attachment, with the electron on what remains, in eV", "methods_and_checks": ["A threshold is the least energy that an electron has to bring for the parts at rest, with no barrier or resonance calculated, and a negative one means that the step gives out energy. Single points in PySCF, in a triple-zeta basis with diffuse functions (quadruple zeta for CCSD(T)), on ωB97X-D3(BJ) structures, with a shared spin–orbit shift and, unless the value is vertical, zero-point energy. A member may never have been made. Each ion has the lowest form that any start reached. Other isomers weren't searched for, and may lie lower. Thresholds of attachment aren't checked against measurements."], "members": [{"member": "e⁻ + GeH3(SMe) → GeH3⁻ + SMe (X = H)", "ωB97M-V": 1.48, "PBE0-D3(BJ)": 1.52, "r²SCAN-D4": 1.43, "B2GP-PLYP-D3(BJ)": 1.62, "CCSD(T)": 1.54}, {"member": "e⁻ + GeMe3(SMe) → GeMe3⁻ + SMe (X = Me)", "ωB97M-V": 2.15, "PBE0-D3(BJ)": 2.22, "r²SCAN-D4": 2.11, "B2GP-PLYP-D3(BJ)": 2.23, "CCSD(T)": 2.18}, {"member": "e⁻ + GeCl3(SMe) → GeCl3⁻ + SMe (X = Cl)", "ωB97M-V": -0.85, "PBE0-D3(BJ)": -0.76, "r²SCAN-D4": -0.84, "B2GP-PLYP-D3(BJ)": -0.73, "CCSD(T)": -0.71}], "agreement": {"margin": 0.05, "all methods": {"on_each_member's_sign": {"agree": 3, "disagree": 0}, "on_each_pair's_order": {"agree": 3, "disagree": 0}}, "PBE0-D3(BJ) against ωB97M-V": {"on_each_member's_sign": {"agree": 3, "disagree": 0}, "on_each_pair's_order": {"agree": 3, "disagree": 0}, "mean_difference": 0.0667, "mean_absolute_difference_as_percent_of_the_mean_size": 4.5, "mean_absolute_difference_in_changes_between_members_as_percent_of_their_mean_size": 1.7}, "r²SCAN-D4 against ωB97M-V": {"on_each_member's_sign": {"agree": 3, "disagree": 0}, "on_each_pair's_order": {"agree": 3, "disagree": 0}, "mean_difference": -0.0267, "mean_absolute_difference_as_percent_of_the_mean_size": 2.2, "mean_absolute_difference_in_changes_between_members_as_percent_of_their_mean_size": 2.0}, "B2GP-PLYP-D3(BJ) against ωB97M-V": {"on_each_member's_sign": {"agree": 3, "disagree": 0}, "on_each_pair's_order": {"agree": 3, "disagree": 0}, "mean_difference": 0.113, "mean_absolute_difference_as_percent_of_the_mean_size": 7.6, "mean_absolute_difference_in_changes_between_members_as_percent_of_their_mean_size": 2.0}, "CCSD(T) against ωB97M-V": {"on_each_member's_sign": {"agree": 3, "disagree": 0}, "on_each_pair's_order": {"agree": 3, "disagree": 0}, "mean_difference": 0.0767, "mean_absolute_difference_as_percent_of_the_mean_size": 5.1, "mean_absolute_difference_in_changes_between_members_as_percent_of_their_mean_size": 3.7}}}]}